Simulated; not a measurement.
{"formula": "Li4BiGaO6", "space_group": "C2", "property": "Bader charges", "method": {"name": "r²SCAN, with Bader's analysis of the density", "program": "our DFT code", "known_error": "In our tests on over 100 crystals, our DFT code's and VASP's mean charges of an element differed by 0.01 e in the median, and by about 0.3 e at most, in perchlorates, where our DFT code's match a calculation with all the electrons."}, "notes": ["A Bader charge is not an oxidation state: in a salt it's usually smaller, and in an alloy it also counts how the atoms share the space.", "Our own script averages the atoms' charges, and gives any maximum of the density on a bond between two like atoms of a non-metal or metalloid to those atoms.", "The values leave out spin–orbit coupling.", "The remaining notes are on the crystal's structure and ground state.", "The gap in r²SCAN is typically 20 to 30% too narrow, by our tests."], "values": {"mean_charges_e": {"Li": 0.91, "Bi": 2.56, "Ga": 1.95, "O": -1.35}, "mean_basin_volumes_Å3": {"Li": 3.1, "Bi": 12.0, "Ga": 7.0, "O": 14.2}}, "structure": {"cell": {"a": 5.221, "b": 9.092, "c": 5.181, "beta": 109}, "sites": [["Li", "2a", 0, 0, 0], ["Li", "2a", 0, 0.3188, 0], ["Li", "2a", 0, 0.6851, 0], ["Li", "2b", 0, 0.1646, 0.5], ["Bi", "2b", 0, 0.4986, 0.5], ["Ga", "2b", 0, 0.8321, 0.5], ["O", "4c", 0.2254, 0.6715, 0.7366], ["O", "4c", 0.2387, 0.8371, 0.2661], ["O", "4c", 0.2416, 0.9851, 0.7335]], "relaxed_in": "r²SCAN", "starting_structure": "a calculated one from the Open Quantum Materials Database"}, "ground_state": {"method": "r²SCAN", "program": "our DFT code", "energy_above_hull_meV_per_atom": 9, "magnetic_order": "none"}, "run_times": {"this_property": ["Our DFT code, r²SCAN single point with Bader charges (12 atoms, 288 k-points): 33 s on 4 vCPUs (Intel Xeon)."]}}